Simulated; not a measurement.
{"formula": "La3WO6Cl3", "space_group": "P6_3/m", "property": "infrared spectrum", "method": {"name": "r²SCAN, from the harmonic vibrations at Γ and the Born charges", "program": "dft", "known_error": "In our tests of r²SCAN on 200 measured infrared and Raman lines of 41 crystals, half of the frequencies were within 1.6% and nine in ten within 7%, soft ones worst, but no intensity was compared with a measurement."}, "notes": ["By symmetry, the optical modes are 7Ag + 5E1g + 8E2g, seen in Raman spectra alone; 5Au + 7E1u, seen in infrared spectra alone; and 6Bg + 7Bu + 5E2u, seen in neither.", "Only a few kinds of bond are examined in naming a mode's motion, so it may also stretch others.", "The lines are at their harmonic, transverse frequencies. Stability away from Γ wasn't calculated. Intensities are areas, averaged over directions and for a mole of the formula as it's written. A relative one has the largest as 100, and is null where symmetry forbids the line. Brackets give the direction of the field that is absorbed. Only the main shares of the kinetic energy are given.", "The values leave out spin–orbit coupling.", "The remaining notes are on the crystal's structure and ground state.", "In a wide-gap oxide of Ti, V, Nb, Ta, Mo or W, the gap in r²SCAN is typically 0 to 15% below the measured edge of absorption, by our tests."], "structure": {"cell": {"a": 9.446, "c": 5.447}, "sites": [["La", "6h", 0.4054, 0.0899, 0.25], ["W", "2c", "1/3", "2/3", 0.25], ["O", "12i", 0.1635, 0.5273, 0.0229], ["Cl", "6h", 0.0476, 0.8062, 0.25]], "relaxed_in": "r²SCAN", "starting_structure": "a measured one from the Crystallography Open Database"}, "values": {"infrared_active_lines": 12, "strongest_line_cm-1": 322, "its_intensity_km_per_mol": 2602, "total_intensity_km_per_mol": 9984, "highest_polar_longitudinal_frequency_cm-1": 657, "lines": [{"frequency_cm-1": 81, "symmetry": "Bg", "relative_intensity": null, "raman_active": false, "kinetic_energy": "La 51%, W 43%"}, {"frequency_cm-1": 88, "symmetry": "E2g", "relative_intensity": null, "raman_active": true, "kinetic_energy": "La 56%, W 20%, Cl 19%"}, {"frequency_cm-1": 89, "symmetry": "E2u", "relative_intensity": null, "raman_active": false, "kinetic_energy": "La 86%"}, {"frequency_cm-1": 95, "symmetry": "Ag", "relative_intensity": null, "raman_active": true, "kinetic_energy": "La 95%"}, {"frequency_cm-1": 97, "symmetry": "Bu", "relative_intensity": null, "raman_active": false, "kinetic_energy": "La 95%"}, {"frequency_cm-1": 110, "symmetry": "E2g", "relative_intensity": null, "raman_active": true, "kinetic_energy": "La 78%"}, {"frequency_cm-1": 110, "symmetry": "E1g", "relative_intensity": null, "raman_active": true, "kinetic_energy": "La 79%, Cl 18%"}, {"frequency_cm-1": 116, "symmetry": "E1u (⊥ c)", "relative_intensity": 16, "raman_active": false, "kinetic_energy": "La 73%, Cl 22%"}, {"frequency_cm-1": 133, "symmetry": "Au (∥ c)", "relative_intensity": 0, "raman_active": false, "kinetic_energy": "Cl 48%, W 25%, O 25%"}, {"frequency_cm-1": 135, "symmetry": "E2g", "relative_intensity": null, "raman_active": true, "kinetic_energy": "Cl 71%, La 22%"}, {"frequency_cm-1": 144, "symmetry": "E1u (⊥ c)", "relative_intensity": 11, "raman_active": false, "kinetic_energy": "Cl 51%, La 25%, W 21%"}, {"frequency_cm-1": 144, "symmetry": "Bg", "relative_intensity": null, "raman_active": false, "kinetic_energy": "O 46%, La 30%, W 19%", "motion": "stretches La–O"}, {"frequency_cm-1": 146, "symmetry": "Bu", "relative_intensity": null, "raman_active": false, "kinetic_energy": "Cl 75%, La 20%"}, {"frequency_cm-1": 149, "symmetry": "Ag", "relative_intensity": null, "raman_active": true, "kinetic_energy": "La 55%, Cl 45%"}, {"frequency_cm-1": 155, "symmetry": "Au (∥ c)", "relative_intensity": 30, "raman_active": false, "kinetic_energy": "La 40%, Cl 37%"}, {"frequency_cm-1": 160, "symmetry": "E1u (⊥ c)", "relative_intensity": 23, "raman_active": false, "kinetic_energy": "La 46%, W 26%, Cl 19%"}, {"frequency_cm-1": 167, "symmetry": "E1g", "relative_intensity": null, "raman_active": true, "kinetic_energy": "Cl 76%, La 17%"}, {"frequency_cm-1": 167, "symmetry": "Bu", "relative_intensity": null, "raman_active": false, "kinetic_energy": "La 54%, Cl 33%"}, {"frequency_cm-1": 168, "symmetry": "E2g", "relative_intensity": null, "raman_active": true, "kinetic_energy": "W 44%, La 40%"}, {"frequency_cm-1": 187, "symmetry": "Ag", "relative_intensity": null, "raman_active": true, "kinetic_energy": "Cl 89%"}, {"frequency_cm-1": 195, "symmetry": "E1g", "relative_intensity": null, "raman_active": true, "kinetic_energy": "O 92%", "motion": "turns WO₆ groups"}, {"frequency_cm-1": 198, "symmetry": "Bu", "relative_intensity": null, "raman_active": false, "kinetic_energy": "Cl 70%, La 20%"}, {"frequency_cm-1": 199, "symmetry": "Ag", "relative_intensity": null, "raman_active": true, "kinetic_energy": "Cl 56%, La 44%"}, {"frequency_cm-1": 200, "symmetry": "E2u", "relative_intensity": null, "raman_active": false, "kinetic_energy": "Cl 85%"}, {"frequency_cm-1": 208, "symmetry": "E1u (⊥ c)", "relative_intensity": 15, "raman_active": false, "kinetic_energy": "Cl 93%"}, {"frequency_cm-1": 215, "symmetry": "Bg", "relative_intensity": null, "raman_active": false, "kinetic_energy": "Cl 83%"}, {"frequency_cm-1": 215, "symmetry": "E2g", "relative_intensity": null, "raman_active": true, "kinetic_energy": "Cl 92%"}, {"frequency_cm-1": 224, "symmetry": "E2u", "relative_intensity": null, "raman_active": false, "kinetic_energy": "O 81%", "motion": "turns WO₆ groups"}, {"frequency_cm-1": 252, "symmetry": "Au (∥ c)", "relative_intensity": 2, "raman_active": false, "kinetic_energy": "O 75%, W 17%", "motion": "bends WO₆ groups"}, {"frequency_cm-1": 275, "symmetry": "Bg", "relative_intensity": null, "raman_active": false, "kinetic_energy": "O 73%", "motion": "bends WO₆ groups"}, {"frequency_cm-1": 293, "symmetry": "Ag", "relative_intensity": null, "raman_active": true, "kinetic_energy": "O 96%", "motion": "turns WO₆ groups"}, {"frequency_cm-1": 293, "symmetry": "Bu", "relative_intensity": null, "raman_active": false, "kinetic_energy": "O 68%, Cl 21%", "motion": "turns WO₆ groups"}, {"frequency_cm-1": 322, "symmetry": "Au (∥ c)", "relative_intensity": 100, "raman_active": false, "kinetic_energy": "O 76%, W 23%", "motion": "bends WO₆ groups"}, {"frequency_cm-1": 325, "symmetry": "E2u", "relative_intensity": null, "raman_active": false, "kinetic_energy": "O 99%", "motion": "bends WO₆ groups"}, {"frequency_cm-1": 341, "symmetry": "Bg", "relative_intensity": null, "raman_active": false, "kinetic_energy": "O 71%, W 23%", "motion": "bends WO₆ groups"}, {"frequency_cm-1": 354, "symmetry": "E1g", "relative_intensity": null, "raman_active": true, "kinetic_energy": "O 98%", "motion": "bends WO₆ groups"}, {"frequency_cm-1": 384, "symmetry": "E1u (⊥ c)", "relative_intensity": 79, "raman_active": false, "kinetic_energy": "O 83%, W 16%", "motion": "bends WO₆ groups"}, {"frequency_cm-1": 441, "symmetry": "E2g", "relative_intensity": null, "raman_active": true, "kinetic_energy": "O 89%", "motion": "bends WO₆ groups"}, {"frequency_cm-1": 476, "symmetry": "E2g", "relative_intensity": null, "raman_active": true, "kinetic_energy": "O 98%", "motion": "bends WO₆ groups"}, {"frequency_cm-1": 510, "symmetry": "E2u", "relative_intensity": null, "raman_active": false, "kinetic_energy": "O 100%", "motion": "stretches W–O antisymmetrically"}, {"frequency_cm-1": 517, "symmetry": "E1u (⊥ c)", "relative_intensity": 16, "raman_active": false, "kinetic_energy": "O 95%", "motion": "bends WO₆ groups"}, {"frequency_cm-1": 548, "symmetry": "E1g", "relative_intensity": null, "raman_active": true, "kinetic_energy": "O 100%", "motion": "stretches W–O antisymmetrically"}, {"frequency_cm-1": 552, "symmetry": "Ag", "relative_intensity": null, "raman_active": true, "kinetic_energy": "O 100%", "motion": "bends WO₆ groups"}, {"frequency_cm-1": 579, "symmetry": "Au (∥ c)", "relative_intensity": 31, "raman_active": false, "kinetic_energy": "O 97%", "motion": "stretches W–O antisymmetrically"}, {"frequency_cm-1": 586, "symmetry": "Bu", "relative_intensity": null, "raman_active": false, "kinetic_energy": "O 100%", "motion": "bends WO₆ groups"}, {"frequency_cm-1": 600, "symmetry": "E1u (⊥ c)", "relative_intensity": 61, "raman_active": false, "kinetic_energy": "O 94%", "motion": "stretches W–O antisymmetrically"}, {"frequency_cm-1": 605, "symmetry": "Bg", "relative_intensity": null, "raman_active": false, "kinetic_energy": "O 97%", "motion": "stretches W–O antisymmetrically"}, {"frequency_cm-1": 646, "symmetry": "E2g", "relative_intensity": null, "raman_active": true, "kinetic_energy": "O 92%", "motion": "stretches W–O antisymmetrically"}, {"frequency_cm-1": 774, "symmetry": "Bu", "relative_intensity": null, "raman_active": false, "kinetic_energy": "O 100%", "motion": "stretches W–O symmetrically"}, {"frequency_cm-1": 776, "symmetry": "Ag", "relative_intensity": null, "raman_active": true, "kinetic_energy": "O 100%", "motion": "stretches W–O symmetrically"}]}, "ground_state": {"method": "r²SCAN", "program": "dft", "energy_above_hull_meV_per_atom": 0, "magnetic_order": "none"}, "notes_on_the_results": {"notes": ["The Born charges, as means over directions and each element's atoms, are 4.35 for La, 6.24 for W, −2.50 for O and −1.42 for Cl. A line's dipole needn't follow from the mean Born charges, since their principal values run from 5.25 to 8.23 for W, from −3.61 to −1.72 for O and from −1.87 to −0.88 for Cl."]}, "run_times": {"this_property": ["r²SCAN DFPT Γ-point phonons, permittivity and Born charges with their ground state (26 atoms, 45 k-points, further k-points of its own for the field's response): 68 s on 16 vCPUs (AMD EPYC)."]}}